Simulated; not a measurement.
{"formula": "NiMn3O8", "space_group": "R-3m", "property": "a calculation that gave no result", "of": {"calculation": "the peeling of one layer"}, "method": {"name": "the peeling of one layer, for the crystal as relaxed in r²SCAN+U+rVV10 (U = 2.4 eV on Ni and 1.7 eV on Mn)", "program": "The DFT code for the ground state"}, "notes": ["The remaining notes are on the crystal's structure and ground state.", "In our tests on oxides, the gap in r²SCAN with a U missed measured ones by 0.5 eV on average, and was about as often too wide as too narrow.", "r²SCAN+U+rVV10 can choose the wrong magnetic order, or give one to a crystal that really has none."], "caution": "Some of these results are doubtful; see the notes after them.", "structure": {"cell": {"a": 5.685, "c": 13.224}, "sites": [["Ni", "3a", 0, 0, 0], ["Mn", "9e", 0.5, 0, 0], ["O", "6c", 0, 0, 0.2618], ["O", "18h", 0.1645, 0.8355, 0.0715]], "relaxed_in": "r²SCAN+U+rVV10 (U = 2.4 eV on Ni and 1.7 eV on Mn)", "starting_structure": "a calculated one from the Alexandria database"}, "ground_state": {"method": "r²SCAN+U+rVV10", "program": "dft", "energy_above_hull_meV_per_atom": 130, "magnetic_order": "ferromagnetic", "kind_of_order_is_decided_in_this_method": false}, "notes_on_the_results": {"notes": ["Those differ slightly, which adds to the error of any difference between the runs, and can by itself fail a check.", "One of the crystal's layers was to be taken out into vacuum, but the free layer's band gap or moments differ so much from the crystal's that its magnetic electrons may have settled in another state, so the two energies aren't compared.", "The remaining notes are on the crystal's structure and ground state.", "The magnetic order is undecided, since the lowest states are too close to rank with confidence.", "The gap depends on the order: in r²SCAN+U+rVV10 and on the same k-points, another state, with opposed spins and no net moment, has a gap that is 0.21 eV wider."]}, "run_times": {"this_calculation": ["r²SCAN+U+rVV10 single point, 2 runs (12 atoms, spin-polarised): 13 s (16 k-points, cell with vacuum) and 15 s (96 k-points) on 4 vCPUs (AMD EPYC).", "r²SCAN+U+rVV10 single point (12 atoms, 16 k-points, spin-polarised, cell with vacuum): 30 s on 16 vCPUs (Intel Xeon).", "Together these used 9.9 vCPU-minutes."]}}